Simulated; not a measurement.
{"material": "amorphous Zr₈₅Hf₁₅ oxide", "family": "optical oxide films and glasses", "design": {"base": "Zr", "second": "Hf", "second_percent": 15, "third": null, "third_percent": 0, "fourth": null, "fourth_percent": 0}, "nominal_atomic_percent": {"Hf": 5.0, "O": 66.67, "Zr": 28.33}, "method": "One cell of this glass, which learned potentials quenched from the melt and DFT then relaxed. One cell's values scatter about the glass's. Springs kept the hot anions from pairing. So fast a quench leaves more disorder than a real glass has, and the composition may really crystallise or unmix. VASP then calculated the cells in r²SCAN+rVV10 at one k-point, without spin. A cell counts as relaxed if no force is over 0.15 eV/Å. A learned potential proposes how the ions follow a strain or a field, and directions in which it slides are pinned. That can leave one cell's modulus a fifth too high. The moduli are Voigt's averages, an upper bound. Neighbours are counted within 1.32 times the cation's usual distance to its three nearest anions, and their means are over the cations. The mean bond length averages each kind of bond's median. The formation energy is from the elements' crystals and molecules, whose runs had their own cutoff and k-meshes, with no correction. The electrons' responses are plain r²SCAN's. The spectrum is of independent electrons on a finer mesh, with the empty bands raised by HSE06's shift. Tauc's line is fitted where α is 30,000 to 200,000 per cm, and no gap is given where it ends well below the cells' lowest transitions. The index is at 633 nm, from ε∞ in a finite field, with that spectrum's dispersion.", "check_against_measurements": {"summary": "Against measurements on dense films and bulk glasses of oxides and oxynitrides, this method's mean error, and its root-mean-square error in a change, were: density 1% low and 5% (45 cases); Young's modulus 18% low and 21% (29 cases); index 1% high and 3% (34 cases); dielectric constant κ 3% low and 37% (76 cases); Tauc gap 13% low and 23% (31 cases, and 1 with no value). Over amorphous materials of all sorts, they were 1% high and 2% for 50 bond lengths, and 1% high and 13% for 53 coordination numbers. No formation energy or thermal conductivity was compared.", "properties": {"density": {"bar": "met", "least_change_taken_as_resolved": "12%"}, "Young's modulus": {"bar": "missed, with an error in a change of 21% (23% among films), against a bar of 11% and 64% for predicting no change", "least_change_taken_as_resolved": "26%"}, "refractive index": {"bar": "missed, with an error in a change of 4.1% among films, against a bar of 3.5% and 19% for predicting no change", "least_change_taken_as_resolved": "7%"}, "dielectric constant κ": {"bar": "missed, with an error in a change of 37% (45% among films), against a bar of 15% and 90% for predicting no change", "least_change_taken_as_resolved": "57%"}, "Tauc gap": {"bar": "missed, with an error in a change of 23%, against a bar of 9% and 39% for predicting no change", "least_change_taken_as_resolved": "26%"}, "mean bond length": {"bar": "missed, with an error in a change of 2.7% among films, against a bar of 2% and 22% for predicting no change", "least_change_taken_as_resolved": "4%"}, "mean coordination number": {"bar": "missed, with an error in a change of 13% (15% among films), against a bar of 10% and 69% for predicting no change", "least_change_taken_as_resolved": "17%"}}}, "known_limit": "In the comparison with measurements, five of nine films with much La or Zr had a calculated κ of 1.6 to 1.8 times the measured one, though two of LaLuO₃ had a third too little. So a rise in κ that comes from adding either may not be real.", "atoms_in_the_cell": {"Hf": 5, "O": 66, "Zr": 28}, "density_g_per_cm3": 5.941, "youngs_modulus_gpa": 136.374, "mean_coordination": 6.394, "mean_bond_length_angstrom": 2.122, "formation_energy_ev_per_atom": -3.66, "static_dielectric_constant": 21.264, "refractive_index": 2.156, "tauc_gap_ev": 5.163, "bulk_modulus_gpa": 132.305, "shear_modulus_gpa": 51.338, "electronic_dielectric_constant": 4.493, "hse06_gap_between_levels_at_gamma_ev": 4.827, "failures": [], "structure_from_the_learned_potential": {"cubic_cell_side_angstrom": 10.78, "positions_angstrom": {"Hf": [[7.07, 9.664, 3.059], [7.157, 10.309, 10.607], [6.995, 4.846, 2.277], [1.499, 7.929, 8.207], [6.967, 5.786, 8.11]], "O": [[2.947, 3.891, 8.768], [7.31, 1.253, 9.379], [4.789, 10.219, 6.78], [6.962, 3.396, 5.434], [0.16, 4.492, 8.938], [8.787, 3.658, 9.943], [0.259, 6.604, 7.259], [4.777, 2.108, 6.434], [2.335, 0.991, 6.123], [4.662, 3.59, 0.389], [8.7, 3.548, 3.539], [0.606, 9.308, 0.887], [0.88, 6.02, 2.022], [8.812, 5.463, 1.374], [1.864, 8.48, 6.297], [8.619, 0.366, 3.804], [6.204, 9.159, 1.217], [0.547, 1.039, 3.758], [3.026, 7.258, 2.76], [3.059, 9.003, 9.009], [3.441, 9.056, 0.822], [8.193, 0.499, 1.241], [0.056, 9.279, 8.723], [7.9, 10.227, 7.621], [8.249, 6.502, 6.395], [5.717, 3.404, 3.283], [9.836, 6.007, 4.336], [3.341, 6.458, 0.387], [2.772, 3.77, 6.085], [2.876, 1.091, 1.208], [4.692, 1.566, 8.955], [0.035, 0.9, 1.165], [3.317, 9.743, 4.084], [2.814, 3.679, 1.998], [1.054, 2.616, 7.597], [10.497, 4.037, 6.17], [5.329, 6.735, 9.18], [8.588, 6.531, 9.203], [6.781, 7.901, 7.572], [1.726, 6.286, 4.923], [3.317, 1.961, 3.751], [0.671, 6.922, 10.152], [8.764, 8.876, 2.452], [5.411, 0.985, 0.573], [7.461, 9.053, 4.97], [2.187, 0.699, 9.388], [8.573, 9.157, 10.0], [4.208, 5.443, 4.209], [9.885, 1.497, 6.325], [5.886, 4.297, 9.003], [0.464, 8.783, 3.792], [10.68, 3.4, 1.272], [7.294, 3.044, 1.192], [8.235, 4.148, 7.515], [7.171, 5.777, 4.055], [5.624, 8.101, 3.492], [9.997, 1.387, 9.526], [0.94, 3.705, 3.76], [4.625, 7.712, 6.071], [9.792, 8.914, 6.369], [5.553, 9.879, 9.301], [5.775, 5.457, 6.489], [5.769, 0.673, 3.409], [2.822, 6.339, 8.185], [7.081, 0.97, 5.806], [5.88, 6.036, 1.256]], "Zr": [[3.133, 7.923, 4.778], [6.219, 2.751, 10.198], [3.816, 10.692, 10.429], [7.258, 2.012, 4.024], [4.455, 2.229, 1.995], [10.181, 4.819, 2.761], [0.852, 2.288, 5.448], [3.985, 0.506, 4.994], [9.799, 2.973, 8.104], [4.751, 8.362, 8.039], [6.526, 7.292, 5.319], [4.088, 5.208, 9.799], [1.533, 4.863, 7.373], [2.495, 5.199, 3.267], [1.4, 2.138, 2.245], [4.956, 4.005, 5.395], [8.794, 8.438, 8.167], [1.738, 7.611, 1.002], [0.043, 7.486, 5.304], [0.468, 10.69, 10.06], [4.814, 7.686, 1.631], [10.301, 10.074, 2.596], [8.803, 10.607, 5.847], [8.575, 4.711, 5.536], [9.889, 5.535, 10.295], [3.059, 2.097, 7.784], [9.191, 2.17, 0.528], [6.111, 0.661, 7.603]]}}, "structure_relaxed_by_dft": {"cubic_cell_side_angstrom": 10.797, "positions_angstrom": {"Hf": [[7.165, 9.562, 3.09], [7.039, 10.495, 0.011], [7.115, 4.873, 2.148], [1.528, 7.918, 8.353], [7.026, 5.777, 8.084]], "O": [[3.114, 3.856, 8.385], [7.246, 1.382, 9.495], [4.772, 10.242, 6.922], [6.849, 3.336, 5.167], [0.338, 4.548, 8.838], [9.0, 3.844, 9.742], [0.24, 6.629, 7.363], [4.782, 2.129, 6.762], [2.492, 1.09, 6.022], [4.354, 3.631, 0.32], [8.693, 3.552, 3.343], [0.723, 9.317, 1.006], [1.075, 5.92, 2.18], [8.95, 5.58, 1.282], [1.719, 8.596, 6.47], [8.71, 0.304, 3.844], [6.305, 9.087, 1.239], [0.689, 0.951, 3.7], [3.117, 7.209, 2.975], [3.125, 8.977, 9.087], [3.489, 9.018, 0.964], [7.883, 0.87, 1.41], [0.002, 9.167, 8.794], [7.838, 10.347, 7.721], [8.301, 6.462, 6.305], [6.086, 3.164, 2.647], [9.89, 5.982, 4.309], [3.386, 6.477, 0.387], [2.621, 3.907, 5.618], [2.741, 1.056, 1.335], [4.522, 1.395, 9.125], [10.53, 0.844, 1.189], [3.422, 9.964, 4.153], [2.722, 3.512, 2.297], [1.077, 2.607, 7.491], [10.491, 4.059, 6.134], [5.354, 6.716, 9.126], [8.612, 6.677, 9.191], [6.818, 7.904, 7.539], [1.715, 6.303, 5.2], [4.233, 2.274, 4.157], [0.765, 6.945, 10.267], [8.934, 8.925, 2.423], [5.275, 0.97, 0.661], [7.501, 9.003, 5.011], [1.981, 0.573, 9.509], [8.753, 9.677, 10.138], [4.443, 5.091, 4.024], [9.854, 1.484, 6.252], [5.85, 4.301, 8.969], [0.642, 8.659, 3.963], [10.644, 3.435, 1.106], [7.377, 3.428, 0.646], [8.167, 4.093, 7.373], [7.234, 5.783, 3.978], [5.76, 8.041, 3.489], [9.997, 1.466, 9.453], [0.741, 3.56, 3.721], [4.512, 7.784, 6.008], [9.675, 8.965, 6.488], [5.624, 9.876, 9.388], [5.827, 5.483, 6.46], [5.897, 0.398, 3.402], [2.822, 6.33, 8.194], [6.839, 0.874, 5.757], [5.934, 6.046, 1.178]], "Zr": [[2.864, 8.232, 4.841], [5.924, 2.781, 10.227], [3.676, 10.647, 10.551], [7.28, 1.916, 3.779], [4.321, 2.3, 2.066], [10.241, 4.869, 2.694], [0.842, 2.228, 5.408], [4.441, 0.521, 5.107], [9.869, 3.071, 8.018], [4.809, 8.381, 8.027], [6.476, 7.239, 5.295], [4.029, 5.259, 9.678], [1.573, 4.901, 7.187], [2.511, 5.086, 3.693], [1.16, 2.148, 2.113], [4.889, 3.874, 5.557], [8.758, 8.633, 8.351], [1.832, 7.536, 1.153], [10.664, 7.421, 5.519], [0.152, 10.601, 10.165], [4.866, 7.623, 1.706], [10.512, 10.005, 2.734], [8.662, 10.639, 5.881], [8.498, 4.667, 5.399], [9.974, 5.58, 10.193], [2.921, 1.861, 7.899], [9.065, 2.276, 0.338], [6.091, 0.69, 7.775]]}}, "run_times": ["melt and quench on the learned potential PET-MAD-S 1.6 (with VASP's single points, to correct its pressure), 6 runs (99 atoms): 5,171 to 7,827 s each on 4 vCPUs (AMD EPYC).", "r²SCAN+rVV10 relaxation in VASP, 6 runs (99 atoms): 282 to 1,756 s each on 16 vCPUs (AMD EPYC).", "r²SCAN response to a field in VASP, 4 runs (99 atoms): 1,074 to 2,651 s each on 16 vCPUs (AMD EPYC, Intel Xeon).", "r²SCAN+rVV10 force constants in VASP, 4 runs (99 atoms): 625 to 764 s each on 16 vCPUs (AMD EPYC).", "r²SCAN+rVV10 elastic constants in VASP, 6 runs (99 atoms): 776 to 1,337 s each on 16 vCPUs (AMD EPYC, Intel Xeon).", "HSE06 levels in VASP, 4 runs (99 atoms): 292 to 373 s each on 16 vCPUs (AMD EPYC).", "r²SCAN optical spectrum in VASP, 4 runs (99 atoms): 613 to 1,039 s each on 16 vCPUs (AMD EPYC)."]}